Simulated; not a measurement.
{"formula": "La6Ge3N2", "space_group": "I4/mmm", "property": "optical response and colour of a metal", "method": {"name": "r²SCAN", "program": "dft", "known_error": "In our tests on 21 metals, its reflectance near 633 nm missed the measured one by 4 percentage points in the median, but by 19 to 28 in copper, TiN and AuAl₂, and in an earlier test by 38 in VN."}, "notes": ["The spectrum is that of independent particles, without local fields or spin–orbit coupling. The free electrons' damping isn't calculated, but taken as 0.1 eV. The transitions between bands are smeared by 0.1 eV, and their lifetimes, which would smooth peaks and dips, are left out.", "A reflectance is a flat surface's at normal incidence, and the colour is that of its mirror reflection in daylight. They and ε are means over polarisations. The film is free-standing and has that mean ε, and the sunlight is AM1.5G. The sphere is far smaller than the wavelength, and a value for a range is a mean over photon energy. The dip is the lowest clear local minimum from 390 to 750 nm, and its place is only rough.", "r²SCAN misplaces the f levels of La, so the transitions from or to them are unreliable."], "caution": "Some of these results are doubtful; see the notes after them.", "structure": {"cell": {"a": 4.899, "c": 25.032}, "sites": [["La", "4e", 0, 0, 0.3006], ["La", "8g", 0, 0.5, 0.0841], ["Ge", "2a", 0, 0, 0], ["Ge", "4e", 0, 0, 0.1729], ["N", "4e", 0, 0, 0.3936]], "relaxed_in": "r²SCAN", "starting_structure": "a calculated one from the Alexandria database"}, "values": {"unscreened_plasma_energy_of_free_electrons_eV": null, "polarisation_of_plasmon_and_onset": "none, as they are those of the mean ε", "lowest_plasmon_eV": null, "interband_onset_eV": null, "reflectance_percent": {"450 nm": 40, "550 nm": 38, "633 nm": 41, "650 nm": 41}, "permittivity_at_633_nm": {"ε1": 9.0, "ε2": 13}, "dip_in_reflectance": {"wavelength_nm": 740, "reflectance_percent": 36}, "interband_ε2": {"0.5 eV": 23, "0.75 eV": 14, "1 eV": 14, "1.25 eV": 15, "1.5 eV": 12, "2 eV": 13, "3 eV": 13, "5 eV": 7.7}, "colour_CIELAB": {"L*": 69, "a*": 2, "b*": -1, "C*": 2}, "sunlight_absorbed_by_an_opaque_piece_percent": 59, "daylight_through_a_10_nm_film_percent": 35, "width_of_hyperbolic_range_eV": 0.0, "absorption_of_a_small_sphere_in_water_um2_per_um3": {"400 to 700 nm": 13, "700 to 1350 nm": 5.7}, "mean_interband_ε2_from_800_to_2500_nm": 15}, "ground_state": {"method": "r²SCAN", "program": "dft", "energy_above_hull_meV_per_atom": 38, "magnetic_order": "none"}, "notes_on_the_results": {"notes": ["In this method it is a semimetal, whose few free carriers depend on how the Fermi level is smeared. Their plasma energy comes out about 1.1 eV (1.2 across c and 0.5 along c), which is too rough to count as a value, and the plasmon gets none either.", "Up to 8 eV, the mean ε₂ of the transitions between bands has a local peak of 14 at 3.1 eV. It is already over 1 at 0.3 eV, the lowest energy that is looked at, so no onset is given.", "At 633 nm, depending on the polarisation, it reflects 40% across c and 44% along c, a contrast of 5 points by the unrounded values.", "The absorption of a small sphere of it in water has no strong, clear peak between 0.5 and 5 eV, but rises to 63 μm² per μm³ by 5 eV. The sphere's plasmon needs ε₁ near −3.5 and a small ε₂.", "From 5.64 eV to 5.99 eV, ε₁ is negative for one polarisation and positive for another, and that is the widest of several such stretches. But to count as hyperbolic it has to be larger in size than ε₂ in both, and no such range is 0.05 eV wide. Within that stretch it comes nearest at 5.80 eV, where ε is −2.0 + 6.9i across c and 1.5 + 5.6i along c.", "The remaining notes are on the crystal's structure and ground state.", "The ground state's bands, in r²SCAN, touch or overlap only slightly, and that functional can close a real gap."]}, "run_times": {"this_property": ["r²SCAN single point with independent-particle optics (11 atoms, 243 k-points, 215 bands, k·p interpolation between the k-points): 2.0 min on 4 vCPUs (AMD EPYC)."]}}